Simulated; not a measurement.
{"material": "Al0.75Sc0.25N with Si on 6.25% of the cation sites and compensating vacancies on 2.08% of the cation sites, as a (0001) film at +2% biaxial strain", "wanted": "its permittivity, stiffness and piezoelectric constants", "series": ["Al0.75Sc0.25N with 3 X on cation sites and 1 cation vacancy, in a cell of 48 formula units, as a film at +2% strain: the element X changes", "Al0.75Sc0.25N with 3 Si on cation sites and 1 cation vacancy, in a cell of 48 formula units, as a film: the strain changes"], "method": "Plane-wave PAW DFT in our DFT code, at 0 K, in a neutral periodic cell of 48 formula units, Al32Sc12Si3N48, with a smooth cutoff centred at 570 eV (510 in HSE06). Structures were searched with the learned potential PET-MAD, and relaxed on the forces of r²SCAN+rVV10. The cations are in one fixed quasi-random arrangement. Vacancies and guest anions are on the lowest sites that a search of the stress-free phase found. The film is a bulk cell with no surfaces, whose plane is held at this strain from the same composition's stress-free wurtzite phase (positive is tensile). Its height is free. Values in r²SCAN, PBEsol and LDA are each relaxed again in that functional, on its own lattice. Gaps are between the last filled and the first empty level on four k-points that include Γ, after a search for lower electronic states, and HSE06's are on the r²SCAN+rVV10 structures. Optical permittivities and Born charges are by perturbation theory, on k-points that our DFT code refines. The ions' harmonic response, the stiffness and the Berry phases are by finite differences on the k-point (¼, ¼, ¼).", "definitions": "Permittivities are relative and at fixed strain, stiffnesses are at fixed field, and piezoelectric constants are the proper ones. All are those of one domain, with no part from moving walls, hopping defects or a change of phase. Axis 3 is c, from a cation to the anion that it bonds along c, and the tensors are averaged about it. d33f = e33/C33 and e31f = e31 − e33·C13/C33 are a clamped film's, kt² = e33²/(e33² + ε₀·ε33·C33), and the sound speed is the longitudinal one at open circuit. Stiffnesses are the slopes of the stress in the strained state, and C13 is that of σ3. The effective polar frequency is that at which one vibration with all the Born charges' strength would give the ions' part of the permittivity. The shifts are means along axis 3, for a field or a strain along it, and linearity is tested only there. Coordinations are Hoppe's effective ones.", "known_errors": ["Mean errors of r²SCAN+rVV10 against measurements at room temperature, with marks that were set beforehand: undoped wurtzites' stiffness, 5% on 15 values (mark 10%); undoped wurtzites' piezoelectric constants, 17% on 6 values (mark 20%); undoped wurtzites' static permittivity, 8% on 5 values (mark 15%); AlScN's stiffness, 5% on 14 values (mark 10%) and 8% on 6 changes with doping (mark 50%); AlScN's piezoelectric constants e, 10% on 11 values (mark 20%) and 22% on 2 changes with doping (mark 50%); AlScN's piezoelectric constants d, 13% on 7 values (mark 30%); d33 in wurtzite alloys other than AlScN, 57% on 4 values (mark 30%), which misses; their gain in d33, 37% on 6 changes with doping (mark 50%); AlN alloys' coupling, 36% on 7 values (mark 30%) and 65% on 2 changes with doping (mark 50%), which misses; AlN alloys' sound speed, 6% on 5 values (mark 7%) and 20% on 3 changes with doping (mark 50%); AlN alloys' static permittivity, 19% on 8 values (mark 20%); wurtzites' optical permittivity, 12% on 11 values (mark 10%) and 37% on 5 changes with doping (mark 50%), which misses.", "For AlN and its alloys alone, the sizes were off by these amounts: static permittivity −35 to +15% (9 values); constants e −13 to +24% (14 values); constants d −22 to +28% (9 values); coupling −4 to +94% (7 values); stiffness −16 to +14% (19 values); optical permittivity −6 to −3% (3 values).", "Most alloys' measured values are films' or resonators', and laboratories differ by up to about half, so that error may not all be the method's. Strained films, GaN's piezoelectric constants and hosts other than AlN, GaN and ZnO weren't checked against measurements.", "Against denser k-meshes, in three alloys, the semilocal permittivities, stiffnesses and e33 moved by 0.2% at most, and the shears' e by under 2%.", "In 8 polar cells VASP, along our DFT code's patterns of shifts, differed on average by 12.6% in the ions' part of ε33, 1.2% in e33 and 0.3% in C33.", "In 12 nitride alloys, the standard deviation between two or three quasi-random arrangements was 0 to 8% in e33, 1 to 12% in d33f and 0 to 5% in ε33."], "phases": {"wurtzite": {"static_permittivity_33": {"r²SCAN+rVV10": 13.52, "r²SCAN": 13.41, "PBEsol": 14.78, "LDA": 14.68}, "static_permittivity_11": {"r²SCAN+rVV10": 9.59, "r²SCAN": 9.64, "PBEsol": 10.13, "LDA": 9.91}, "optical_permittivity_33": {"r²SCAN+rVV10": 5.07, "r²SCAN": 5.04, "PBEsol": 5.57, "LDA": 5.5}, "optical_permittivity_11": {"r²SCAN+rVV10": 4.84, "r²SCAN": 4.82, "PBEsol": 5.26, "LDA": 5.2}, "e33_C_per_m2": {"r²SCAN+rVV10": 2.85, "r²SCAN": 2.73, "PBEsol": 3.11, "LDA": 3.3}, "e31_C_per_m2": {"r²SCAN+rVV10": -0.5, "r²SCAN": -0.47, "PBEsol": -0.54, "LDA": -0.57}, "e15_C_per_m2": {"r²SCAN+rVV10": -0.13, "r²SCAN": -0.12, "PBEsol": -0.15, "LDA": -0.16}, "d33f_pm_per_V": {"r²SCAN+rVV10": 14.73, "r²SCAN": 13.8, "PBEsol": 18.96, "LDA": 20.02}, "e31f_C_per_m2": {"r²SCAN+rVV10": -2.21, "r²SCAN": -2.03, "PBEsol": -2.71, "LDA": -3.01}, "thickness_coupling_kt2_percent": {"r²SCAN+rVV10": 25.9, "r²SCAN": 24.1, "PBEsol": 31.0, "LDA": 33.7}, "C33_GPa": {"r²SCAN+rVV10": 193, "r²SCAN": 198, "PBEsol": 164, "LDA": 165}, "C11_GPa": {"r²SCAN+rVV10": 301, "r²SCAN": 299, "PBEsol": 284, "LDA": 299}, "C12_GPa": {"r²SCAN+rVV10": 126, "r²SCAN": 122, "PBEsol": 124, "LDA": 133}, "C13_GPa": {"r²SCAN+rVV10": 116, "r²SCAN": 113, "PBEsol": 114, "LDA": 122}, "C44_GPa": {"r²SCAN+rVV10": 113, "r²SCAN": 112, "PBEsol": 106, "LDA": 111}, "sound_speed_along_c_km_per_s": {"r²SCAN+rVV10": 8.91, "r²SCAN": 8.92, "PBEsol": 8.5, "LDA": 8.58}, "gap_eV": {"r²SCAN+rVV10": 3.05, "r²SCAN": 3.07, "PBEsol": 2.65, "LDA": 2.61, "HSE06": 3.93}, "lattice_constants_A": {"r²SCAN+rVV10": [3.277, 4.887], "r²SCAN": [3.28, 4.904], "PBEsol": [3.283, 4.868], "LDA": [3.258, 4.816]}, "what_explains_them_in_r²SCAN+rVV10": {"c_over_a": 1.491, "mean_u": 0.4022, "least_and_most_buckling_of_a_column_A": [0.02, 0.65], "volume_per_cation_site_A3": 22.72, "density_g_per_cm3": 3.288, "by_element": {"Al": {"coordination": 3.9, "bond_A": 1.912, "bader_charge_e": 2.49, "born_charge_11_33_e": [2.63, 2.77], "shift_against_N_pm_per_MV_per_cm": 0.3, "shift_against_N_pm_per_percent_of_strain": 1.38}, "Sc": {"coordination": 4.1, "bond_A": 2.098, "bader_charge_e": 1.9, "born_charge_11_33_e": [2.98, 3.36], "shift_against_N_pm_per_MV_per_cm": 0.51, "shift_against_N_pm_per_percent_of_strain": 2.19}, "Si": {"coordination": 3.8, "bond_A": 1.781, "bader_charge_e": 3.12, "born_charge_11_33_e": [3.22, 3.4], "shift_against_N_pm_per_MV_per_cm": 0.24, "shift_against_N_pm_per_percent_of_strain": 0.5}, "N": {"coordination": 3.6, "bond_A": 1.927, "bader_charge_e": -2.33, "born_charge_11_33_e": [-2.7, -2.9]}}, "mean_stress_in_the_plane_GPa": 6.4, "vacancies'_and_guest_anions'_sites": [{"what": "cation vacancy", "bonded_sites": ["N", "N", "N", "N"], "nearest_dopant_A": 3.1}], "effective_polar_frequency_11_33_per_cm": [594, 476], "ions'_part_of_the_permittivity_33": {"linear": 8.45, "between fields of ±1 MV/cm": 8.44}, "with_the_ions_clamped": {"e33_C_per_m2": -0.36, "C33_GPa": 371}, "ions'_part_of_e33_C_per_m2": {"linear": 3.21, "between strains of ±0.5%": 3.22}}}}, "changes": {"from": "Al0.75Sc0.25N with Si on 6.25% of the cation sites and compensating vacancies on 2.08% of the cation sites, as a (0001) film at 0% biaxial strain", "the wurtzite phase's static permittivity along c": {"r²SCAN+rVV10": 1.24, "r²SCAN": 1.16, "PBEsol": 1.64, "LDA": 1.75, "methods_agree_on_the_sign": "yes"}, "the wurtzite phase's e33, in C/m²": {"r²SCAN+rVV10": 0.62, "r²SCAN": 0.59, "PBEsol": 0.75, "LDA": 0.82, "methods_agree_on_the_sign": "yes"}, "the wurtzite phase's d33 with its plane clamped, in pm/V": {"r²SCAN+rVV10": 5.48, "r²SCAN": 5.0, "PBEsol": 8.06, "LDA": 8.88, "methods_agree_on_the_sign": "yes"}, "the wurtzite phase's thickness coupling kt², in %": {"r²SCAN+rVV10": 9.9, "r²SCAN": 9.3, "PBEsol": 12.9, "LDA": 14.3, "methods_agree_on_the_sign": "yes"}, "the wurtzite phase's C33, in GPa": {"r²SCAN+rVV10": -48, "r²SCAN": -46, "PBEsol": -52, "LDA": -57, "methods_agree_on_the_sign": "yes"}}, "r²SCAN+rVV10_structure_of_the_wurtzite_phase": {"cell_A": [[9.83, 0.0, 0.0], [0.0, 11.351, 0.0], [0.0, 0.0, 9.774]], "fractional_positions": {"Al": "0.9983 0.0039 0.0025; 0.1605 0.2528 0.0041; 0.9975 0.1636 0.2533; 0.1586 0.4161 0.2485; 0.9928 0.0017 0.5052; 0.1527 0.2536 0.5018; 0.9951 0.1714 0.7541; 0.1589 0.4150 0.7547; 0.0002 0.5034 0.0011; 0.1525 0.9167 0.2588; 0.9947 0.4947 0.5012; 0.1577 0.7524 0.5069; 0.9889 0.6638 0.7497; 0.1582 0.9197 0.7490; 0.3296 0.1703 0.2627; 0.5100 0.2488 0.4964; 0.3372 0.5010 0.0174; 0.5021 0.7484 0.9974; 0.5094 0.9192 0.2578; 0.5121 0.7507 0.5064; 0.5055 0.9116 0.7478; 0.8340 0.2460 0.0018; 0.6691 0.1557 0.2580; 0.6758 0.9979 0.5073; 0.8334 0.2517 0.5031; 0.6725 0.1669 0.7508; 0.8402 0.7469 0.0033; 0.8405 0.9169 0.2562; 0.6786 0.4997 0.5072; 0.8331 0.7508 0.5019; 0.6804 0.6688 0.7530; 0.8406 0.9146 0.7517", "Sc": "0.1569 0.7507 0.9864; 0.3325 0.0035 0.0046; 0.5025 0.2598 0.0128; 0.3324 0.9930 0.4829; 0.3270 0.1651 0.7340; 0.5045 0.4156 0.7234; 0.3302 0.6751 0.2438; 0.3373 0.4906 0.4675; 0.3329 0.6646 0.7339; 0.6732 0.9972 0.9923; 0.8302 0.4124 0.2425; 0.6689 0.6665 0.2427", "Si": "0.0009 0.6692 0.2557; 0.8370 0.4197 0.7558; 0.6627 0.5058 0.0005", "N": "0.9987 0.0023 0.1978; 0.1592 0.2491 0.1997; 0.9938 0.1642 0.4487; 0.1431 0.4094 0.4398; 0.9958 0.0074 0.6986; 0.1442 0.2580 0.6946; 0.9966 0.1694 0.9477; 0.1621 0.4188 0.9523; 0.0048 0.5202 0.1950; 0.1408 0.7547 0.2047; 0.9976 0.6623 0.4407; 0.1432 0.9103 0.4513; 0.9891 0.4952 0.7006; 0.1445 0.7538 0.7042; 0.9835 0.6559 0.9388; 0.1547 0.9273 0.9425; 0.3262 0.9948 0.2298; 0.5012 0.2135 0.2111; 0.3271 0.1814 0.4615; 0.5220 0.4130 0.4957; 0.3327 0.9805 0.7003; 0.5130 0.2358 0.6955; 0.3209 0.1783 0.9478; 0.5108 0.4413 0.9472; 0.3141 0.5005 0.2108; 0.5041 0.7661 0.1888; 0.3339 0.6847 0.4673; 0.5218 0.9106 0.4515; 0.3128 0.4907 0.6893; 0.5225 0.7490 0.6993; 0.3407 0.6626 0.9599; 0.5008 0.9052 0.9397; 0.6761 0.9923 0.2063; 0.8325 0.2339 0.1937; 0.6758 0.1615 0.4547; 0.8339 0.4149 0.4526; 0.6754 0.9989 0.7057; 0.8337 0.2656 0.7019; 0.6783 0.1737 0.9408; 0.8277 0.4202 0.9427; 0.6748 0.5026 0.1720; 0.8575 0.7518 0.1998; 0.6727 0.6629 0.4557; 0.8359 0.9140 0.4511; 0.7010 0.5066 0.7035; 0.8368 0.7523 0.6948; 0.6732 0.6618 0.9525; 0.8504 0.9053 0.9451"}}, "run_times": ["one phase's search with PET-MAD, and its r²SCAN+rVV10 relaxations in our DFT code, 2 runs (95 atoms): 399 to 971 s each on 4 vCPUs (AMD EPYC).", "one phase's r²SCAN+rVV10 relaxations in our DFT code as a clamped film, with starts and steps from PET-MAD (95 atoms): 84 s on 8 vCPUs (AMD EPYC).", "r²SCAN+rVV10 relaxations and responses to fields and strains, for 1 phase, in our DFT code (95 atoms): 3,706 s on 16 vCPUs (Intel Xeon).", "the phases relaxed again in r²SCAN, in our DFT code, with steps from PET-MAD (95 atoms): 75 s on 8 vCPUs (Intel Xeon).", "r²SCAN relaxations and responses to fields and strains, for 1 phase, in our DFT code (95 atoms): 488 s on 16 vCPUs (AMD EPYC).", "the phases relaxed again in PBEsol, in our DFT code, with steps from PET-MAD (95 atoms): 65 s on 8 vCPUs (Intel Xeon).", "PBEsol relaxations and responses to fields and strains, for 1 phase, in our DFT code (95 atoms): 404 s on 16 vCPUs (Intel Xeon).", "the phases relaxed again in LDA, in our DFT code, with steps from PET-MAD (95 atoms): 98 s on 8 vCPUs (Intel Xeon).", "LDA relaxations and responses to fields and strains, for 1 phase, in our DFT code (95 atoms): 524 s on 16 vCPUs (Intel Xeon).", "HSE06 single points in our DFT code, with a search for lower electronic states (95 atoms): 213 s on 16 vCPUs (Intel Xeon)."]}